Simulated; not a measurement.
{"title": "GeH₄(g) + H* → GeH₃* + H₂(g), at a surface N atom on H-covered GaN(000-1)", "sort": "exchange with a surface group", "process": "epitaxy on GaN from the vapour, or its doping, pretreatment or contamination", "equation": "GeH₄(g) + H* → GeH₃* + H₂(g)", "surface": "H-covered GaN(000-1): the face that ends in N. Three top atoms in four bear H. The site is a surface N atom. In the equation, * marks a group on the surface.", "molecules": ["germane"], "series": [{"series": "exchange with a surface group, as the reaction changes (crystal: GaN; face: (000-1); cover of the other sites: H; at a surface N atom, with one top atom in four uncovered)", "what_changes": "the reaction", "here": "GeH₄(g) + H* → GeH₃* + H₂(g)"}, {"series": "exchange with a surface group, as the face changes (reaction: GeH₄(g) + H* → GeH₃* + H₂(g); crystal: GaN; cover of the other sites: H)", "what_changes": "the face", "here": "(000-1), at a surface N atom, with one top atom in four uncovered"}, {"series": "exchange with a surface group, as the crystal changes (reaction: GeH₄(g) + H* → GeH₃* + H₂(g); face: (000-1); cover of the other sites: H; at a surface N atom, with one top atom in four uncovered)", "what_changes": "the crystal", "here": "GaN"}], "method": {"slab": "The slab has 8 atomic layers, and was built at the bulk's r²SCAN+rVV10 lattice constants. Its lowest two layers are held, as is the underside's ending of H on three dangling bonds in four and NH₃ on the fourth. The top's reconstruction and cover were chosen, and weren't tested against others. For this record DFT relaxed all but the 45 held atoms of the slab's 126 (Ga₄₈N₅₁H₂₇), in a periodic cell of 11.01 by 11.01 Å at 120° (1.05 nm²) that is 30 Å high.", "dft": "Plane-wave PAW DFT in our DFT code, with a cutoff of 510 eV (around which the plane waves fade out), a 2×2 mesh of k-points shifted from Γ by 0.5 and 0.5 of a step, Gaussian smearing of 0.02 eV and a dipole correction. Each gas is one molecule in a box, at the same cutoff. Structures were converged on r²SCAN+rVV10's own forces, to 0.03 eV/Å unless a doubt says otherwise, by our optimiser, in which a learned potential only chooses the next point. Each energy is then a single point with a search for lower electronic states, magnetic ones included. The values in HSE06-D3(BJ), rev-vdW-DF2, RPBE and ωB97M-V are such single points on r²SCAN+rVV10's structures, and not those methods' own minima or saddles. RPBE has no dispersion term, so can put a state that dispersion binds, as it does a large adsorbed molecule, far too high.", "search": "Paths were searched with the potential PET-MAD (PET-MAD-S 1.6, learned from r²SCAN without spin), with D3(BJ) added. From 2 choices of reacting atoms it relaxed 109 poses with the bonds half made, tried to climb from 16 of them to saddles, and drove the bonds from 10 other starts, and found 9 paths, repeats included. The choices were of these sorts: the molecule's H atom bonds to the surface group's H atom, and the rest of the molecule stays on the surface; the molecule's Ge atom gives one of its own H atoms to the leaving group, and takes the surface's. 3 of the lowest paths were then tried in DFT. The record gives one that runs downhill from the gas if there is one, and otherwise the lowest, preferring those without side reactions. Each saddle has a negative curvature in DFT, and was followed down on both sides. A lower path, or another reaction altogether, may exist. Any barrier between the gas and the path's start wasn't searched for in DFT.", "zero_point_terms": "They are harmonic, from the vibrations of 10 atoms at and around the reacting bonds, with all the others held. Each is for r²SCAN+rVV10's own states, and needn't suit a method whose value is between others. ", "warnings": "The optimiser's points go through the program's interface for dynamics, which can warn of a trajectory's energy whenever the search jumps to an unrelated structure. A real change of electronic state at a given structure shows against its single point, and is then listed as a doubt."}, "known_errors": ["This sort of step hasn't been checked against measurements. Where 17 of our saddles' energies from the gas were set against experiments, mostly for small molecules on silicon and metals, r²SCAN+rVV10 was off by 0.38 eV on average (70% of their mean size), and too low in 16. On the same structures the error was 0.30 eV (55%) in rev-vdW-DF2, 0.28 eV (51%) in RPBE.", "In 94 random steps of this kind, a second search with two to four times the tries found a path more than 0.1 eV lower, or one with no barrier, in 6, where barriers averaged 1.0 eV. Six slower ones hadn't ended, and neither search can find a mechanism that wasn't among its routes.", "On our structures, mostly of non-metals, VASP's single points repeated 133 of r²SCAN+rVV10's barriers to 0.008 eV on average (1% of their mean size), and 159 reaction energies to 0.012 eV (1%). A finer k-mesh moved such values by under 0.01 eV on average (under 1%), and by 0.17 eV at most.", "Energies are electronic ones, extrapolated to no smearing, with no zero-point, thermal or entropy terms and no spin–orbit coupling. They hold for this slab and coverage, and the slab's size wasn't varied for this case."], "doubts": ["Some of these results are doubtful; see the notes after them."], "reacting_bonds": {"site_and_mechanism": "the molecule's Ge atom gives one of its own H atoms to the leaving group, and takes the surface's", "bonds_to_form": ["Ge127–N5", "Ge127–H125", "H129–H128"], "bonds_to_break": ["Ge127–H128", "Ge127–H129", "N5–H125"]}, "outcome": "Two saddles were found on the path.", "values": [{"quantity": "barrier", "definition": "The energy of saddle 2 less that of intermediate 1. It's the path's largest rise from a minimum to a later saddle.", "eV": {"r²SCAN+rVV10": 3.02, "HSE06-D3(BJ)": 3.25, "rev-vdW-DF2": 2.89, "RPBE": 2.84, "ωB97M-V": 3.37}, "agreement": "The slab's 4 methods with dispersion span 0.48 eV, or 16% of r²SCAN+rVV10's value.", "zero_point_term_to_add_eV": {"r²SCAN+rVV10": -0.16}}, {"quantity": "saddle's energy from the gas", "definition": "The energy of saddle 2 less that of the reactants apart. It's negative where the saddle lies below the gas's level.", "eV": {"r²SCAN+rVV10": 2.53, "HSE06-D3(BJ)": 2.59, "rev-vdW-DF2": 2.33, "RPBE": 2.86, "ωB97M-V": 2.78}, "agreement": "The slab's 4 methods with dispersion agree on the sign, and span 0.45 eV, or 18% of r²SCAN+rVV10's value. RPBE, without dispersion, has the same sign as r²SCAN+rVV10.", "zero_point_term_to_add_eV": {"r²SCAN+rVV10": -0.25}}, {"quantity": "reverse barrier", "definition": "The energy of saddle 2 less that of the path's end. It's the largest such rise on the way back from the path's end.", "eV": {"r²SCAN+rVV10": 2.49, "HSE06-D3(BJ)": 2.62, "rev-vdW-DF2": 2.29, "RPBE": 2.32, "ωB97M-V": 2.76}, "agreement": "The slab's 4 methods with dispersion span 0.47 eV, or 19% of r²SCAN+rVV10's value.", "zero_point_term_to_add_eV": {"r²SCAN+rVV10": -0.1}}, {"quantity": "adsorption energy", "definition": "The energy of the path's start less that of the reactants apart. It's negative where the gas binds, before it reacts. Only places near the reacting sites were searched.", "eV": {"r²SCAN+rVV10": -0.32, "HSE06-D3(BJ)": -0.44, "rev-vdW-DF2": -0.28, "RPBE": 0.09, "ωB97M-V": -0.37}, "agreement": "The slab's 4 methods with dispersion agree on the sign, and span 0.16 eV, or 50% of r²SCAN+rVV10's value. RPBE, without dispersion, has the opposite sign to r²SCAN+rVV10.", "zero_point_term_to_add_eV": {"r²SCAN+rVV10": 0.04}}, {"quantity": "reaction energy", "definition": "The energy of the products apart less that of the reactants apart. It's negative where the step releases energy. The surface after was relaxed from this path's end, and may not be in its lowest form.", "eV": {"r²SCAN+rVV10": 0.06, "HSE06-D3(BJ)": 0.01, "rev-vdW-DF2": 0.06, "RPBE": 0.54, "ωB97M-V": 0.05}, "agreement": "The slab's 4 methods with dispersion agree on the sign, and span 0.05 eV. RPBE, without dispersion, has the same sign as r²SCAN+rVV10.", "zero_point_term_to_add_eV": {"r²SCAN+rVV10": -0.19}}, {"quantity": "reaction energy before anything leaves", "definition": "The energy of the path's end less that of the reactants apart.", "eV": {"r²SCAN+rVV10": 0.04, "HSE06-D3(BJ)": -0.03, "rev-vdW-DF2": 0.04, "RPBE": 0.53, "ωB97M-V": 0.02}, "agreement": "The slab's 4 methods with dispersion lie on both sides of zero, and span 0.07 eV. RPBE, without dispersion, has the same sign as r²SCAN+rVV10.", "zero_point_term_to_add_eV": {"r²SCAN+rVV10": -0.15}}, {"quantity": "desorption energy of what leaves", "definition": "The energy of the products apart less that of the path's end. It includes the surface's relaxation afterwards, and no barrier to it was searched for.", "eV": {"r²SCAN+rVV10": 0.02, "HSE06-D3(BJ)": 0.03, "rev-vdW-DF2": 0.02, "RPBE": 0.0, "ωB97M-V": 0.03}, "agreement": "The slab's 4 methods with dispersion agree on the sign, and span 0.01 eV.", "zero_point_term_to_add_eV": {"r²SCAN+rVV10": -0.03}}], "rate_constants": {"about": "log₁₀ of rates in s⁻¹ over one saddle at one site, by harmonic transition-state theory. Each takes its method's energies, and r²SCAN+rVV10's quantum vibrations of the atoms that the zero-point terms cover, with those under 50 cm⁻¹ raised to that. The spread is that of the methods with dispersion. It isn't the whole error, since tunnelling, other paths, anharmonic motion and the other atoms' entropy are left out. None is given where a barrier is too low for the theory, or from a molecule that the method binds by under 3kT. They haven't been checked against measurements, and aren't rates of growth or etching.", "tables": [{"of": "From the gas over saddle 2. It's for a free site and an ideal gas at 1 Torr, and holds while adsorbed molecules mostly desorb again. None is given where they would mostly fill the site.", "rates": [{"celsius": 700, "log10_per_second": {"r²SCAN+rVV10": -5.5, "HSE06-D3(BJ)": -5.8, "rev-vdW-DF2": -4.5, "RPBE": -7.2, "ωB97M-V": -6.8}, "spread_in_decades": 2.3}, {"celsius": 900, "log10_per_second": {"r²SCAN+rVV10": -3.2, "HSE06-D3(BJ)": -3.5, "rev-vdW-DF2": -2.3, "RPBE": -4.6, "ωB97M-V": -4.3}, "spread_in_decades": 2.0}, {"celsius": 1100, "log10_per_second": {"r²SCAN+rVV10": -1.5, "HSE06-D3(BJ)": -1.7, "rev-vdW-DF2": -0.8, "RPBE": -2.7, "ωB97M-V": -2.4}, "spread_in_decades": 1.6}]}, {"of": "From intermediate 1 over saddle 2. ", "rates": [{"celsius": 700, "log10_per_second": {"r²SCAN+rVV10": -0.6, "HSE06-D3(BJ)": -1.8, "rev-vdW-DF2": 0.1, "RPBE": null, "ωB97M-V": -2.4}, "spread_in_decades": 2.5}, {"celsius": 900, "log10_per_second": {"r²SCAN+rVV10": 2.0, "HSE06-D3(BJ)": 1.0, "rev-vdW-DF2": 2.5, "RPBE": null, "ωB97M-V": 0.5}, "spread_in_decades": 2.0}, {"celsius": 1100, "log10_per_second": {"r²SCAN+rVV10": 3.8, "HSE06-D3(BJ)": 3.0, "rev-vdW-DF2": 4.3, "RPBE": null, "ωB97M-V": 2.6}, "spread_in_decades": 1.7}]}]}, "notes": ["Where two minima follow each other on the path, the saddle between them wasn't located. They can differ in conformation or in bonding."], "states": {"about": "All of these are r²SCAN+rVV10's, unless a key names another method. An atom's number is its place in the cell, and a bonded neighbour is any atom within about 1.3 times the sum of the covalent radii, which at a saddle can be a mere contact. Energies count from the surface before the step, with any arriving gas far away. An imaginary wavenumber is from DFT's curvature along a direction that the optimiser's model gave, so its size is a lower limit. Stiff vibrations are the harmonic ones above 1300 cm⁻¹, of the atoms around the reacting bonds alone. A slab's gap and edges are those of the whole thin slab at its k-points, surface states and underside included, so they aren't the material's own. Those points omit Γ, so they can overstate even the slab's gap, and serve only to compare states. Where a molecule has no bound empty level, its LUMO is a state of its box. The dipole is the whole cell's, and is positive where its positive end is on top.", "in_order": [{"state": "the surface before the step", "is": "a minimum", "lengths_Å": {"N5–H125": 1.02}, "stiff_vibrations_per_cm": [3452], "bonded_neighbours_Å": {"N5": "H125 1.02, Ga18 1.94, Ga15 1.96, Ga19 1.96", "H125": "N5 1.02"}, "bader_charges_e": {"N5": -1.47, "H125": 0.35}, "gap_eV": {"r²SCAN+rVV10": 3.11, "HSE06-D3(BJ)": 3.84}, "band_edges_from_the_vacuum_eV": {"r²SCAN+rVV10": {"highest_filled": -4.45, "lowest_empty": -1.34}, "HSE06-D3(BJ)": {"highest_filled": -4.94, "lowest_empty": -1.1}}, "dipole_e_Å": 0.14}, {"state": "the arriving gas", "is": "a molecule of GeH₄", "lengths_Å": {"H129–H128": 2.48, "Ge127–H128": 1.52, "Ge127–H129": 1.52}, "stiff_vibrations_per_cm": [2165, 2175, 2176, 2176], "bonded_neighbours_Å": {"Ge127": "H128 1.52, H131 1.52, H130 1.52, H129 1.52", "H128": "Ge127 1.52", "H129": "Ge127 1.52"}, "bader_charges_e": {"Ge127": 1.32, "H128": -0.33, "H129": -0.33}, "homo_lumo_gap_eV": {"r²SCAN+rVV10": 8.5, "HSE06-D3(BJ)": 8.66}}, {"state": "the path's start", "is": "a minimum", "energy_eV": -0.32, "lengths_Å": {"Ge127–N5": 4.45, "Ge127–H125": 3.81, "H129–H128": 2.46, "Ge127–H128": 1.54, "Ge127–H129": 1.52, "N5–H125": 1.02}, "stiff_vibrations_per_cm": [2087, 2150, 2162, 2163, 3452], "bonded_neighbours_Å": {"N5": "H125 1.02, Ga18 1.94, Ga19 1.96, Ga15 1.96", "H125": "N5 1.02", "Ge127": "H130 1.52, H131 1.52, H129 1.52, H128 1.54", "H128": "Ge127 1.54", "H129": "Ge127 1.52"}, "bader_charges_e": {"N5": -1.48, "H125": 0.35, "Ge127": 1.37, "H128": -0.37, "H129": -0.34, "sum over the atoms from the gas": -0.03}, "gap_eV": {"r²SCAN+rVV10": 3.09, "HSE06-D3(BJ)": 3.83}, "dipole_e_Å": -0.03}, {"state": "saddle 1", "is": "a saddle", "energy_eV": 1.46, "lengths_Å": {"Ge127–N5": 3.97, "Ge127–H125": 3.45, "H129–H128": 1.4, "Ge127–H128": 1.84, "Ge127–H129": 1.55, "N5–H125": 1.02}, "angles_deg": {"H128–Ge127–N5": 126, "H129–Ge127–N5": 118, "H125–N5–Ge127": 52, "H128–Ge127–H125": 113, "H129–Ge127–H125": 108, "N5–H125–Ge127": 114, "Ge127–H128–H129": 55, "Ge127–H129–H128": 77}, "imaginary_wavenumber_per_cm": 1171, "stiff_vibrations_per_cm": [2092, 2099, 2123, 3449], "bonded_neighbours_Å": {"N5": "H125 1.02, Ga18 1.94, Ga19 1.95, Ga15 1.96", "H125": "N5 1.02", "Ge127": "H131 1.53, H130 1.53, H129 1.55, H128 1.84, N10 2.37", "H128": "Ge127 1.84", "H129": "Ge127 1.55"}, "bader_charges_e": {"N5": -1.48, "H125": 0.36, "Ge127": 1.05, "H128": -0.33, "H129": -0.15}, "gap_eV": {"r²SCAN+rVV10": 2.53, "HSE06-D3(BJ)": 3.15}, "dipole_e_Å": -0.56, "other_bonds_since_the_reactants": "N10–Ge127 formed"}, {"state": "intermediate 1", "is": "a minimum", "energy_eV": -0.49, "lengths_Å": {"Ge127–N5": 3.78, "Ge127–H125": 3.32, "H129–H128": 0.74, "Ge127–H128": 3.39, "Ge127–H129": 2.94, "N5–H125": 1.02}, "stiff_vibrations_per_cm": [1768, 1777, 3440, 4385], "bonded_neighbours_Å": {"N5": "H125 1.02, Ga18 1.94, Ga19 1.94, Ga15 1.96", "H125": "N5 1.02", "Ge127": "H130 1.60, H131 1.60, N10 2.05", "H128": "H129 0.74", "H129": "H128 0.74"}, "bader_charges_e": {"N5": -1.49, "H125": 0.37, "Ge127": 0.71, "H128": -0.01, "H129": 0.0}, "gap_eV": {"r²SCAN+rVV10": 2.58, "HSE06-D3(BJ)": 3.22}, "dipole_e_Å": -0.53, "other_bonds_since_the_reactants": "N10–Ge127 formed"}, {"state": "intermediate 2", "is": "a minimum", "energy_eV": -0.47, "lengths_Å": {"Ge127–N5": 3.68, "Ge127–H125": 3.17, "H129–H128": 0.74, "Ge127–H128": 3.17, "Ge127–H129": 3.09, "N5–H125": 1.02}, "other_bonds_since_the_reactants": "N1–Ge127 formed"}, {"state": "saddle 2", "is": "a saddle", "energy_eV": 2.53, "lengths_Å": {"Ge127–N5": 2.2, "Ge127–H125": 1.59, "H129–H128": 0.74, "Ge127–H128": 3.21, "Ge127–H129": 3.37, "N5–H125": 1.47}, "angles_deg": {"H128–Ge127–N5": 153, "H129–Ge127–N5": 166, "H125–N5–Ge127": 46, "H128–Ge127–H125": 164, "H129–Ge127–H125": 152, "N5–H125–Ge127": 92, "Ge127–H128–H129": 96, "Ge127–H129–H128": 72}, "imaginary_wavenumber_per_cm": 1294, "stiff_vibrations_per_cm": [1832, 2035, 2077, 4410], "bonded_neighbours_Å": {"N5": "Ga18 1.96, Ga19 1.99, Ga15 2.00, Ge127 2.20", "H125": "Ge127 1.59", "Ge127": "H130 1.54, H131 1.54, H125 1.59, N5 2.20", "H128": "H129 0.74", "H129": "H128 0.74"}, "bader_charges_e": {"N5": -1.5, "H125": 0.08, "Ge127": 0.91, "H128": 0.0, "H129": 0.0}, "gap_eV": {"r²SCAN+rVV10": 2.66, "HSE06-D3(BJ)": 3.44}, "dipole_e_Å": -0.04}, {"state": "the path's end", "is": "a minimum", "energy_eV": 0.04, "lengths_Å": {"Ge127–N5": 1.87, "Ge127–H125": 1.53, "H129–H128": 0.74, "Ge127–H128": 3.43, "Ge127–H129": 3.58, "N5–H125": 2.79}, "stiff_vibrations_per_cm": [2103, 2128, 2136, 4421], "bonded_neighbours_Å": {"N5": "Ge127 1.87, Ga18 1.96, Ga19 1.98, Ga15 1.98", "H125": "Ge127 1.53", "Ge127": "H125 1.53, H130 1.53, H131 1.53, N5 1.87", "H128": "H129 0.74", "H129": "H128 0.74"}, "bader_charges_e": {"N5": -1.64, "H125": -0.34, "Ge127": 1.53, "H128": 0.0, "H129": 0.0}, "gap_eV": {"r²SCAN+rVV10": 3.11, "HSE06-D3(BJ)": 3.91}, "dipole_e_Å": 0.04}, {"state": "the surface after the step", "is": "a minimum", "lengths_Å": {"Ge127–N5": 1.87, "Ge127–H125": 1.53, "N5–H125": 2.78}, "stiff_vibrations_per_cm": [2101, 2130, 2134], "bonded_neighbours_Å": {"N5": "Ge127 1.87, Ga18 1.96, Ga15 1.98, Ga19 1.98", "H125": "Ge127 1.53", "Ge127": "H125 1.53, H130 1.53, H131 1.53, N5 1.87"}, "bader_charges_e": {"N5": -1.64, "H125": -0.34, "Ge127": 1.53}, "gap_eV": {"r²SCAN+rVV10": 3.12, "HSE06-D3(BJ)": 3.91}, "band_edges_from_the_vacuum_eV": {"r²SCAN+rVV10": {"highest_filled": -4.59, "lowest_empty": -1.47}, "HSE06-D3(BJ)": {"highest_filled": -5.1, "lowest_empty": -1.18}}, "dipole_e_Å": 0.04}, {"state": "the leaving gas", "is": "a molecule of H₂", "lengths_Å": {"H129–H128": 0.74}, "stiff_vibrations_per_cm": [4429], "bonded_neighbours_Å": {"H128": "H129 0.74", "H129": "H128 0.74"}, "bader_charges_e": {"H128": 0.0, "H129": 0.0}, "homo_lumo_gap_eV": {"r²SCAN+rVV10": 10.91, "HSE06-D3(BJ)": 11.49}}]}, "structures": {"about": "Positions in Å of the reacting groups and the atoms that hold them, with the vacuum along +z. The slab is periodic in its plane, so two bonded atoms may be printed a cell apart. The minima and saddles are r²SCAN+rVV10's.", "the path's start": "N5 1.83 3.18 16.64; N10 1.83 6.35 16.68; Ga15 0.95 1.52 16.06; Ga18 3.67 3.18 16.01; Ga19 0.95 4.83 16.05; H125 1.85 3.18 17.66; Ge127 1.90 6.36 19.75; H128 1.94 6.37 21.29; H129 3.34 6.35 19.27; H130 1.16 5.11 19.33; H131 1.17 7.62 19.32", "saddle 1": "N5 1.83 3.18 16.64; N10 1.83 6.35 16.67; Ga15 0.95 1.52 16.06; Ga18 3.67 3.18 16.02; Ga19 0.94 4.81 16.04; H125 1.84 3.19 17.66; Ge127 1.96 6.34 19.04; H128 1.68 6.35 20.85; H129 2.93 6.30 20.24; H130 1.11 5.07 19.11; H131 1.21 7.67 19.11", "saddle 2": "N5 1.85 3.20 16.72; N10 1.83 6.34 16.68; Ga15 0.95 1.53 16.07; Ga18 3.67 3.17 16.02; Ga19 0.94 4.83 16.03; H125 2.18 4.08 17.85; Ge127 1.85 2.95 18.91; H128 1.09 1.38 21.62; H129 1.44 1.85 22.07; H130 2.61 1.62 18.95; H131 0.36 2.56 19.06", "the path's end": "N5 1.84 3.18 16.71; N10 1.83 6.35 16.69; Ga15 0.96 1.53 16.05; Ga18 3.66 3.18 16.01; Ga19 0.96 4.82 16.06; H125 2.50 4.46 19.09; Ge127 1.87 3.17 18.58; H128 1.57 2.63 21.96; H129 1.85 3.28 22.16; H130 2.65 1.96 19.08; H131 0.43 3.08 19.10"}, "notes_on_the_results": {"doubts": ["Another proposed path, which might be lower, came to nothing in DFT. It reacted in another way first.", "The barrier counts from intermediate 1, in which a bond has already changed, and which lies 0.18 eV below the whole adsorbed gas."]}, "run_times": ["relaxations with the learned potential PET-MAD and D3(BJ) (126 atoms): 21 s on 8 vCPUs (Intel Xeon).", "search for the step's paths with the learned potential PET-MAD and D3(BJ) (131 atoms): 3,478 s on 16 vCPUs (AMD EPYC).", "r²SCAN+rVV10 relaxation in our DFT code, with the learned potential PET-MAD choosing the steps, 4 runs (126 to 131 atoms): 56 to 171 s each on 16 vCPUs (AMD EPYC, Intel Xeon).", "r²SCAN+rVV10 single point in our DFT code, with a search for lower electronic states, 10 runs (126 to 131 atoms): 126 to 361 s each on 16 vCPUs (AMD EPYC, Intel Xeon).", "r²SCAN+rVV10 relaxation of a molecule in our DFT code, with the learned potential PET-MAD choosing the steps, 2 runs (2 to 5 atoms): 14 to 18 s each on 8 vCPUs (AMD EPYC, Intel Xeon).", "r²SCAN+rVV10 single point of a molecule in our DFT code, with a search for lower electronic states, 2 runs (2 to 5 atoms): 19 to 25 s each on 8 vCPUs (AMD EPYC, Intel Xeon).", "r²SCAN+rVV10 search for saddles and their ends in our DFT code, with the learned potential PET-MAD choosing the steps (131 atoms): 10,486 s on 16 vCPUs (Intel Xeon).", "rev-vdW-DF2 single point of a molecule in our DFT code, with a search for lower electronic states, 2 runs (2 to 5 atoms): 11 to 25 s each on 8 vCPUs (AMD EPYC, Intel Xeon).", "RPBE single point of a molecule in our DFT code, with a search for lower electronic states, 2 runs (2 to 5 atoms): 6 to 12 s each on 8 vCPUs (AMD EPYC, Intel Xeon).", "HSE06-D3(BJ) single point of a molecule in our DFT code, with a search for lower electronic states, 2 runs (2 to 5 atoms): 16 to 23 s each on 8 vCPUs (AMD EPYC, Intel Xeon).", "ωB97M-V single point of a molecule in our DFT code, with a search for lower electronic states, 2 runs (2 to 5 atoms): 36 to 43 s each on 8 vCPUs (AMD EPYC, Intel Xeon).", "rev-vdW-DF2 single point in our DFT code, with a search for lower electronic states (126 atoms): 94 s on 16 vCPUs (AMD EPYC).", "RPBE single point in our DFT code, with a search for lower electronic states (126 atoms): 74 s on 16 vCPUs (AMD EPYC).", "HSE06-D3(BJ) single point in our DFT code, with a search for lower electronic states (126 atoms): 20 s on one H200.", "ωB97M-V single point in our DFT code, with a search for lower electronic states (126 atoms): 58 s on one H200.", "rev-vdW-DF2 single points on 6 structures in our DFT code, with a search for lower electronic states (131 atoms): 963 s on 16 vCPUs (Intel Xeon).", "RPBE single points on 6 structures in our DFT code, with a search for lower electronic states (131 atoms): 472 s on 16 vCPUs (AMD EPYC).", "HSE06-D3(BJ) single points on 6 structures in our DFT code, with a search for lower electronic states (131 atoms): 142 s on one H100.", "ωB97M-V single points on 6 structures in our DFT code, with a search for lower electronic states (131 atoms): 368 s on one H100.", "r²SCAN+rVV10 force constants by finite differences in our DFT code, 7 runs (126 to 131 atoms): 426 to 3,166 s each on 16 vCPUs (AMD EPYC, Intel Xeon).", "r²SCAN+rVV10 force constants by finite differences in our DFT code, 2 runs (2 to 5 atoms): 53 to 58 s each on 8 vCPUs (AMD EPYC, Intel Xeon)."]}